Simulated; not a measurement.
{"formula": "FeNb4Se8", "space_group": "P6_3/mmc", "property": "magnetic ground state among collinear orders", "method": {"name": "r²SCAN", "program": "dft", "known_error": "On metals of V to Ni other than oxides and halides in our tests, it told rightly whether a magnet has a net moment or is an antiferromagnet in 82 of 96, made strong magnets' net moments 14% too large on average, and gave moments to 13 of 22 that have no magnetic order. Its competing phases and elements may have used any of our builds. Put on one zero, their energies agreed within 0.13 meV per atom in nine of ten, but about one magnetic run in fifty ended in another state."}, "notes": ["The moments are spins alone, and a site's is that within a sphere whose radius is about 0.4 of its atom's shortest bond.", "A label such as Nb1 counts that element's sites, in the structure's order.", "Moments that are too large can reverse the polarisation's sign, as they do in iron.", "In our tests r²SCAN made most magnetic metals' net moments too large, a few by over half. A weak moment can be several times too large, and even a large one may not be real.", "Without a U, r²SCAN can turn an insulating sulfide or selenide with moments into a metal, as r²SCAN did GaV₄S₈ in our tests, though most such metals had no gap in HSE06 either."], "caution": "Some of these results are doubtful; see the notes after them.", "structure": {"cell": {"a": 6.978, "c": 12.857}, "sites": [["Fe", "2a", 0, 0, 0], ["Nb", "2b", 0, 0, 0.25], ["Nb", "6h", 0.4914, 0.9828, 0.25], ["Se", "4f", "1/3", "2/3", 0.1161], ["Se", "12k", 0.168, 0.336, 0.6223]], "relaxed_in": "r²SCAN", "starting_structure": "a calculated one from the Materials Project"}, "values": {"magnetic_order": "ferromagnetic", "kind_of_order_is_decided_in_this_method": true, "net_moment_μB_per_formula_unit": 3.2, "magnetisation_T": 0.14, "site_moments_μB": {"Fe": 3.24, "Nb1": -0.06, "Nb2": -0.05, "Se2": 0.03}, "spin_polarisation_at_fermi_level_percent": -4, "list_of_orders_from_another_structure_or_filling": [{"order": "parallel spins", "energy_meV_per_magnetic_atom": 0}, {"order": "spins opposed in all of the Fe–Fe pairs at 6.43 Å and none at 6.98 Å", "energy_meV_per_magnetic_atom": 5.5}, {"order": "spins opposed in half of the Fe–Fe pairs at 6.43 Å and none at 6.98 Å", "energy_meV_per_magnetic_atom": 7.0}, {"order": "spins opposed in none of the Fe–Fe pairs at 6.43 Å and 2/3 at 6.98 Å", "energy_meV_per_magnetic_atom": 24}]}, "ground_state": {"method": "r²SCAN", "program": "dft", "energy_above_hull_meV_per_atom": 0}, "notes_on_the_results": {"notes": ["By their coarse meshes of k-points, the list's energies can be several meV off.", "The runs in the list of orders had another structure, spin state or filling of the orbitals than the ground state, so their energies don't measure the coupling of its spins.", "The polarisation is averaged over about 0.1 eV, and is negative since it favours the minority spin.", "This is the lowest state found from 16 collinear starts. The list's distances and energies, per Fe, are from rougher runs with fewer k-points, on one structure close to the final one. With the two compared states relaxed and with the full k-points, the best other state lies 5.4 meV per Fe higher. The list leaves out further states, from +32 up.", "Parallel spins gain 84 meV per Fe on leaving the crystal's symmetry, under which the electrons share a degenerate level's orbitals equally. That comes from filling some of those orbitals rather than others, together with the distortion, and mostly from the filling if the atoms hardly move.", "A distortion to a lower symmetry shifts atoms by up to 0.02 Å, which is averaged out in the structure that is given."]}}